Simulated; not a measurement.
{"formula": "K3B6O10Br", "space_group": "R3m", "property": "relaxed structure and ground state", "method": {"name": "LAK", "program": "VASP 6.6.1", "in_general": "The crystal is relaxed with density functional theory in VASP, a plane-wave PAW code, using LAK, a meta-GGA functional, with spin. DFT starts from a learned potential's guess (PET-MAD or PET-OMat) where that lies near the starting structure, and from the starting structure too where the guess goes far. A few collinear magnetic orders are tried wherever a moment survives, and the relaxation keeps the starting symmetry unless such an order lowers it. All this is at 0 K, for perfectly ordered crystals, without zero-point energy, spin–orbit coupling, a Hubbard U or long-range dispersion forces. VASP gives the energies, forces and stresses, and our own optimiser moves the atoms and the cell, with the stress corrected for the finite cutoff."}, "structure": {"cell": {"a": 10.109, "c": 8.84}, "sites": [["K", "9b", 0.1523, 0.8477, 0], ["B", "9b", 0.1504, 0.8496, 0.5528], ["B", "9b", 0.246, 0.754, 0.3346], ["O", "3a", 0, 0, 0.6602], ["O", "9b", 0.2227, 0.7773, 0.4925], ["O", "18c", 0.0995, 0.432, 0.2559], ["Br", "3a", 0, 0, 0.2207]], "relaxed_in": "LAK", "starting_structure": "a measured one from the Crystallography Open Database", "before_relaxation": {"space_group": "R3m", "cell": {"a": 10.125, "c": 8.869}, "sites": [["K", "9b", 0.1531, 0.8469, 0], ["B", "9b", 0.1499, 0.8501, 0.5553], ["B", "9b", 0.2463, 0.7537, 0.3378], ["O", "3a", 0, 0, 0.6652], ["O", "9b", 0.2218, 0.7782, 0.4939], ["O", "18c", 0.1006, 0.4331, 0.2584], ["Br", "3a", 0, 0, 0.2214]]}}, "values": {"volume_Å3_per_atom": 13.04, "density_g_per_cm3": 2.69, "formation_energy_eV_per_atom": -2.518, "band_gap_eV": 5.85, "least_direct_gap_eV": 5.85, "magnetic_order": "none"}, "measured": ["Measured at an unlisted temperature: a = 10.125 Å and c = 8.869 Å (Xia et al., Journal of Applied Crystallography, 2016; COD 2300613). The relaxed volume is 0.6% smaller. In the measured cell, the relaxed fractional coordinates put every atom within 0.03 Å of its measured place."], "notes_on_the_results": {"notes": ["Relaxed K₃B₆O₁₀Br: space group R3m, 20 atoms in the primitive cell, 13.04 Å³ per atom, 2.69 g/cm³", "Neighbours: K has 6 O (4 at 2.78 and 2 at 2.84 Å) and 2 Br at 3.30 and 3.32 Å. B1 has 3 O (2 at 1.36 and 1 at 1.38 Å). B2 has 4 O (1 at 1.45, 2 at 1.47 and 1 at 1.53 Å). O1 has 3 B at 1.53 Å. O2 and O3 have 2 B at 1.36 to 1.47 Å (125 to 129° apart) and 2 K at 2.78 to 2.84 Å. Br has 6 K (3 at 3.30 and 3 at 3.32 Å). The shortest K–B distance is 3.14 Å.", "Formation energy: −2.518 eV per atom, from bcc K (space group Im-3m), α-rhombohedral B (space group R-3m), O₂ molecules and solid Br₂ (space group Cmce).", "Magnetism: no moments survive from a start with parallel spins.", "Band gap (LAK): 5.85 eV, direct, at Γ."]}, "run_times": {"this_calculation": ["VASP, LAK single point, 2 runs (20 atoms): 3.2 min (3×3×3 k-mesh, spin-polarised, light settings) and 3.5 min (100 k-points) on 4 vCPUs (AMD EPYC).", "The learned potential PET-OMat, finite-difference Hessian to precondition DFT's relaxation (20 atoms): 11 s on 4 vCPUs (AMD EPYC).", "VASP, LAK relaxation (20 atoms, 3×3×3 k-mesh, 5 steps): 6.5 min on 4 vCPUs (AMD EPYC).", "VASP, LAK single point with band energies (20 atoms, 54 k-points, bands at 47 k-points): 9.9 min on 4 vCPUs (AMD EPYC).", "Together these used 93 vCPU-minutes."]}}